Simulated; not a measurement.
{"formula": "NaErO2", "space_group": "C2/c", "property": "point defect", "of": {"defect": "Er vacancy", "site": ["Er", "4e", 0, 0.3067, 0.25]}, "method": {"name": "HSE06 supercell at one k-point, with the atoms held where r²SCAN left them after a search in PBEsol, and corrected for its size", "program": "VASP 6.6.1, with our DFT code for the band gap and the permittivities, and pydefect 0.10.1 for the correction", "known_error": "This sort of defect wasn't checked systematically, but donors' levels deeper than 0.1 eV were 0.3 eV from measured ones on average, and anion vacancies' 0.5 eV; it binds localised holes less deeply than our study in r²SCAN, by up to 2 eV in the widest gaps."}, "notes": ["Only the nearest neighbours are listed, so longer bonds may be left out.", "The remaining notes are on the crystal's structure and ground state.", "Er is calculated as trivalent, with its 4f electrons held in the core, so their moment and levels are left out. Its PAW file is pslibrary's, regenerated with an added f projector that was set by agreement with VASP.", "The gap in r²SCAN is usually too narrow, but the 4f levels that are left out, above all Pr's and Tb's, can really lie inside a wide gap, and make the real one narrower still."], "caution": "Some of these results are doubtful; see the notes after them.", "structure": {"cell": {"a": 6.565, "b": 13.037, "c": 5.847, "beta": 122.92}, "sites": [["Na", "4e", 0, 0.0557, 0.25], ["Na", "4e", 0, 0.8198, 0.25], ["Er", "4e", 0, 0.3067, 0.25], ["Er", "4e", 0, 0.5672, 0.25], ["O", "8f", 0.2056, 0.4365, 0.2082], ["O", "8f", 0.2296, 0.3119, 0.7099]], "relaxed_in": "r²SCAN", "starting_structure": "a measured one from the Crystallography Open Database"}, "values": {"host_band_gap_eV": 5.87, "stable_charges": null, "transition_levels": [{"charges": "+2/+1", "above_valence_band_eV": 0.22, "below_conduction_band_eV": 5.65}, {"charges": "+1/-2", "above_valence_band_eV": null, "below_conduction_band_eV": null}, {"charges": "-2/-3", "above_valence_band_eV": null, "below_conduction_band_eV": null}]}, "ground_state": {"method": "r²SCAN", "program": "our DFT code", "energy_above_hull_meV_per_atom": 0, "magnetic_order_without_4f_moments": "none"}, "notes_on_the_results": {"notes": ["Charges from +3 to −3 were calculated, in a supercell of 64 atoms whose images lie 9.8 Å apart. There, at one mean-value k-point, away from Γ, VASP relaxed 52 defect structures with PBEsol, and then, with r²SCAN, the best at each charge that the defect held. A relaxation stops, often at its first step in the second functional, once it is predicted to gain under 4 meV more in the first or 8 meV in the second, and that gain is counted. One that runs out of steps may have up to 50 meV left. The size correction (after Kumagai and Oba) uses a static permittivity of 10.8 to 19.1 by axis. Of two sites it is on the one that is lowest at a charge of −3, by 0.12 eV in PBEsol. Its other charges were started only there, and on another site its levels may differ.", "VASP then ran HSE06 on seven of the defect's structures and on the perfect cell, with the atoms held. Those are the states that were stable in r²SCAN or might become so, and the hybrid hasn't tested any other charge. The valence-band top is the perfect cell's highest level, moved by r²SCAN's step from its k-point to the true top, and the gap of 5.9 eV is HSE06's by our DFT code. The 4f electrons of Er are held in the core, so any band edge, level or trapping that they would bring is left out.", "A hybrid can put a charge's structures and spins in another order than r²SCAN does, and tends to favour bonds between anions. So any other one that r²SCAN had relaxed was to be repeated too, if by r²SCAN's differences of energy it would come within 0.2 eV of being stable in HSE06, or within 0.8 eV where it has more such bonds than r²SCAN's choice. That added two runs, at a charge of +3 and +2. For the charge of +3, a state with one more such bond lies 0.16 eV below the first one that HSE06 ran, and takes its place. r²SCAN had put it 0.25 eV above its own choice.", "The level (+2/+1) lies 0.22 eV above the valence-band top and 5.65 eV below the conduction-band bottom.", "At a charge of −3, its 6 nearest O (at first 2.26 Å away) move about 0.25 Å outwards. At a charge of −2, with one unpaired electron and 78% of the atoms' spin on one O, its 6 nearest O (at first 2.26 Å away) move about 0.25 Å outwards. At a charge of +1, one O atom nearby moves 1.9 Å, into the empty site, and then has 2 O at 1.50 Å. At a charge of +2, with one unpaired electron and 67% of the atoms' spin on two O, one O atom nearby moves 2.2 Å, into the empty site, and then has 1 O at 1.45 Å, while one other O atom moves 2.1 Å, and 4 atoms have between them formed 2 O–O bonds of 1.46 Å.", "At a charge of +2, HSE06 leaves a force of 1.7 eV/Å, net of any in the perfect cell, on an atom, so that state might gain up to some tenths of an eV by relaxing.", "At a charge of −1 or above, the vacancy's holes can bond the anions around it in many ways. So further starting structures brought those anions together, or moved one towards the empty site. The most promising new structures, if any, were also relaxed in r²SCAN, and count where it finds them clearly lower. A still lower one isn't ruled out. That near the valence-band top, and at so high a charge, (+2/+1) may not lie in the gap at all, given the error of the correction for the cell's size.", "The study in r²SCAN has these doubts, which the hybrid hasn't tested. With the Fermi level at the conduction-band bottom, Na on Er's site and a distant vacancy of Na together cost 1.2 eV less, so there this vacancy may turn into such a pair.", "In the study in r²SCAN, the last hole at a charge of +2 is bound hardly more deeply, if at all, than one that traps itself in the perfect crystal, which gains 0.55 eV with its self-interaction avoided. So it may belong or pass to the host, and that charge may not be stable. HSE06 often makes so wide a gap too narrow, by a few tenths of an eV or, in the widest, by over 2 eV, so levels may lie further from one edge or both than is given, and one just inside the true gap may be missed.", "Separate calculations, on this crystal or similar ones, suggest that, at a charge of −1, −2 or −3, the vacancy may have a lower structure than this search found, in which an atom of another element has left its own site for the empty one. So the values that this is estimated to change most aren't given, and others may be off by some tenths of an eV. The other values and notes are for the structures that were found, which may persist behind a barrier that wasn't calculated."]}, "run_times": {"this_property": ["Our DFT code, r²SCAN single point (16 atoms, 48 k-points): 14 s on 4 vCPUs (AMD EPYC).", "Our DFT code, HSE06 single point with band energies (16 atoms, 36 k-points, bands at 2 k-points): 74 s on 16 vCPUs (AMD EPYC).", "Our DFT code, r²SCAN single point with band energies (16 atoms, 90 k-points, bands at 4 k-points): 19 s on 4 vCPUs (AMD EPYC).", "Our DFT code, r²SCAN DFPT Γ-point phonons, permittivity and Born charges with their ground state (16 atoms, 48 k-points, 576-point k-mesh for the field's response in a reduced basis): 6.7 min on 16 vCPUs (AMD EPYC).", "pydefect, finite-size charge corrections, 73 runs: 2 to 4 s each on 4 vCPUs, summing to 2.9 min.", "Its runs, timed or not, include those on the perfect crystal, and the semilocal search for the defect's structures."]}}